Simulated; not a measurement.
{"formula": "Ti2Co3In", "space_group": "P-3m1", "property": "magnetocrystalline anisotropy and orbital moments", "method": {"name": "r²SCAN with spin–orbit coupling, in the projected form, by second variation, summed by tetrahedra", "program": "dft", "known_error": "On 20 ferromagnetic metals in our tests, given their measured structures and orders, it had the measured easy direction for 16 and the anisotropy constant within a factor of two for 10, but another order can reverse its sign. r²SCAN has no unique form for spins that can tilt. On 60 random magnets with small cells, in the DFT code but with smearing, older PAW data and coarser k-meshes, the spin–orbit part in its multicollinear form, which we trust less, differed from the projected form's by a median of 21%, and had the other sign for 6. In the projected form, second variation came within 10% of self-consistent runs for 56 of the 58 of those that had both."}, "notes": ["These values belong to the calculated collinear order, which may well not be the real one, and another order would have others.", "The anisotropy is for 0 K, and includes the dipolar energy. We haven't tested the orbital moments against measurements.", "An element's sites are numbered as they come in the structure.", "The remaining notes are on the crystal's structure and ground state.", "r²SCAN puts the magnetic metals Cr, Fe and Co too low in energy beside many of their compounds, so one that has been made can seem unstable, most of all where that element is among its competing phases.", "r²SCAN can give a metal moments that are too large, or that the real one lacks, and can choose the wrong order."], "caution": "The crystal's structure or ground state is in some doubt; see the notes after the results.", "structure": {"cell": {"a": 4.252, "c": 10.496}, "sites": [["Ti", "1a", 0, 0, 0], ["Ti", "1b", 0, 0, 0.5], ["Ti", "2d", "1/3", "2/3", 0.1697], ["Co", "2c", 0, 0, 0.237], ["Co", "2d", "1/3", "2/3", 0.418], ["Co", "2d", "1/3", "2/3", 0.9262], ["In", "2d", "1/3", "2/3", 0.6684]], "relaxed_in": "r²SCAN", "starting_structure": "a guess, made by putting other elements into another crystal's structure, and relaxing or resizing it with learned potentials"}, "values": {"anisotropy_constant_MJ_per_m3": -0.044, "anisotropy_energy_meV_per_magnetic_atom": -0.0076, "easy_plane_at_right_angles_to": "c", "direction_is_clear_of_the_k_point_error": true, "field_that_turns_it_out_of_the_plane_T": 0.39, "spin_magnetisation_T": 0.29, "orbital_moments_μB": {"spins along c": {"Ti1": -0.016, "Ti2": -0.015, "Ti3": -0.012, "Co1": 0.033, "Co2": 0.032, "Co3": 0.041, "In": 0.003}, "spins along a": {"Ti1": -0.011, "Ti2": -0.014, "Ti3": -0.013, "Co1": 0.037, "Co2": 0.036, "Co3": 0.038, "In": 0.003}}}, "ground_state": {"method": "r²SCAN", "program": "dft", "energy_above_hull_meV_per_atom": 12, "magnetic_order": "ferromagnetic", "kind_of_order_is_decided_in_this_method": false}, "notes_on_the_results": {"notes": ["Spin–orbit coupling is added to the collinear state by second variation. In r²SCAN the spin moments within atomic spheres are Ti1 −0.41, Ti2 −0.43, Ti3 −0.39, Co1 1.15, Co2 1.11, Co3 1.29 μB. The magnetic atoms are taken to be those of Co1, Co2 and Co3.", "The spins lie in the plane at right angles to c. Along c they cost 0.0076 meV per magnetic atom more, so K = −0.044 MJ/m³, to within about 0.004 from the k-points and how they are summed.", "In meV per magnetic atom, the energy along a less that along c is made of −0.0064 from spin–orbit coupling in second variation with smearing, −0.0014 from removing the smearing and +0.0002 from the dipolar fields between the atoms (without a sample's shape). Half the change in each element's spin–orbit energy is Ti +0.0003, Co −0.0018, In −0.0047. That splits what two elements cause together equally between them, and would add up to the first part if second order were exact.", "Orbital moments are means over a site's atoms, projected on orthogonalised (Löwdin) atomic orbitals, in second variation, and positive where parallel to the atom's spin.", "As a magnet it has no easy axis, and so no magnetic hardness.", "The dipolar part is summed over the spin density of the run without spin–orbit coupling. It leaves out each atom's field on itself, taking an atom to be all the points that lie nearest to it. With touching spheres as the atoms, it would be +0.0003 meV per magnetic atom, in place of +0.0002.", "In its projected form, r²SCAN sees the spin density only along the direction that is being tested, so a tilt of the spins away from that direction has no exchange field.", "The finest k-mesh has 1,944 points. The directions' energies are summed on it by tetrahedra, which have no smearing but converge more slowly with the k-mesh. The density, the spin and orbital moments and the elements' shares have a Gaussian smearing of 0.1 eV. The PAW data and the cutoff, of 561 eV, are the defaults of the DFT code.", "The remaining notes are on the crystal's structure and ground state.", "Learned potentials relaxed some other structures of this formula and put them higher, and DFT didn't calculate them, so one may still be lower.", "The magnetic order is undecided, since the lowest states are too close to rank with confidence."]}, "run_times": {"this_property": ["r²SCAN single point (12 atoms, 243 k-points, spin-polarised): 34 s on 4 vCPUs (Intel Xeon).", "NumPy and SciPy, dipolar sum over the spin density: 9 s on 4 vCPUs (Intel Xeon).", "r²SCAN single point with force-theorem magnetic anisotropy, continued from the converged state (12 atoms, 243 k-points, 1,944-point k-mesh for the non-self-consistent bands, spin-polarised): 5.3 min on 4 vCPUs (Intel Xeon).", "Together these used 24 vCPU-minutes."]}}